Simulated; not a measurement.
{"formula": "VMnFe6", "space_group": "Pm-3", "property": "orbital make-up of the electronic states", "method": {"name": "r²SCAN, with Löwdin's projections of the states", "program": "our DFT code", "known_error": "In our tests on 61 crystals, our DFT code and VASP agreed within 0.05 eV on a centre and 1 point on a share nine times in ten, but another choice of orbitals often changes a share by 10 to 60% of itself, and typically moves a centre by 0.1 eV, or by 0.3 for an early metal's d and 0.7 for a metal's p."}, "notes": ["Our DFT code projects the states on free atoms' orbitals, made orthogonal by Löwdin's method, and our own script averages over energy, so counts and shares are approximate.", "A shell's centre is the mean energy of the middle 80% of its filled states, over all its element's atoms, and its marks are the means around their 10% and 90% points. Its count includes its share of the bonds, so a formally empty shell has one too.", "Energies are from the Fermi level, and states are counted down to −12 eV, or −17 for V 3d. A shell may have gaps between its marks, so its centre is a mean and needn't be a level. Weight in a distant band can pull a mark far out, and the centre too.", "Densities of states are of both spins, and are converged to about 5%, except beside narrow peaks and in dips. Those at the Fermi level are averaged over about 0.1 eV, so beside a steep edge they take in its tail.", "The rest of the states lies in shells that aren't named, such as most elements' outer s, or in no orbital, as between the atoms. Most metals' empty p shells aren't projected on, so their neighbours' counts and shares take in part of that weight.", "The remaining notes are on the crystal's structure and ground state.", "r²SCAN puts the magnetic metals Cr, Fe and Co too low in energy beside many of their compounds, so one that has been made can seem unstable, most of all where that element is among its competing phases.", "r²SCAN can give a metal moments that are too large, or that the real one lacks, and can choose the wrong order."], "structure": {"cell": {"a": 4.608}, "sites": [["V", "1a", 0, 0, 0], ["Mn", "1b", 0.5, 0.5, 0.5], ["Fe", "6f", 0.2509, 0, 0.5]], "relaxed_in": "r²SCAN", "starting_structure": "a calculated one from the Alexandria database"}, "values": {"filled_shells": {"V 3d": {"electrons_per_atom": 4.0, "centre_eV": -2.15, "lower_mark_eV": -4.3, "upper_mark_eV": -0.5}, "Mn 3d": {"electrons_per_atom": 5.7, "centre_eV": -3.24, "lower_mark_eV": -4.6, "upper_mark_eV": -0.8}, "Fe 3d": {"electrons_per_atom": 6.7, "centre_eV": -2.87, "lower_mark_eV": -4.7, "upper_mark_eV": -1.1}}, "states_at_the_fermi_level_per_eV_per_atom": 0.57, "mean_states_per_eV_per_atom_in_ranges_from_the_fermi_level": {"−1.5 to 0 eV": 0.95, "−0.3 to 0 eV": 0.57, "0 to 0.3 eV": 0.63, "0 to 1.5 eV": 1.0}, "shares_at_the_fermi_level_percent": {"Fe 3d": 59, "Mn 3d": 14, "V 3d": 12, "the rest": 15}, "states_at_the_fermi_level_per_eV_per_atom_of_its_element": {"V 3d": 0.55, "Mn 3d": 0.64, "Fe 3d": 0.45}}, "ground_state": {"method": "r²SCAN", "program": "our DFT code", "energy_above_hull_meV_per_atom": 118, "magnetic_order": "ferrimagnetic"}, "notes_on_the_results": {"notes": ["Within 1.5 eV of the Fermi level the density of states, per eV and atom and averaged over about 0.1 eV, is highest (1.95) at the lower end of that range. Within 1.5 eV of the Fermi level it is lowest (0.40) at +0.65 eV."]}, "run_times": {"this_property": ["Our DFT code, r²SCAN single point with density of states (8 atoms, 8×8×8 k-mesh, 14×14×14 k-mesh for the density of states, spin-polarised): 22 s on 16 vCPUs (AMD EPYC)."]}}